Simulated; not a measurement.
{"formula": "Ti(SO4)2", "space_group": "R3", "property": "elastic stiffness", "method": {"name": "r²SCAN, from the stresses under small strains with the atoms relaxed, at 0 K", "program": "dft", "known_error": "In our tests of r²SCAN on semiconductors and insulators without moments, the bulk modulus was typically 6% from the measured one (167 crystals), and the shear modulus 4%, mostly too high (57)."}, "notes": ["The remaining notes are on the crystal's structure and ground state.", "The gap in r²SCAN is typically 20 to 30% too narrow, by our tests."], "caution": "Some of these results are doubtful; see the notes after them.", "values": {"bulk_modulus_GPa": null, "shear_modulus_GPa": null, "young_modulus_GPa": null, "poisson_ratio": null, "elastically_stable": null, "elastic_constants_GPa": null, "density_g_per_cm3": 2.66}, "structure": {"cell": {"a": 8.244, "c": 22.873}, "sites": [["Ti", "3a", 0, 0, 0], ["Ti", "3a", 0, 0, 0.1995], ["Ti", "3a", 0, 0, 0.5015], ["S", "9b", 0.0056, 0.2969, 0.1027], ["S", "9b", 0.0532, 0.6666, 0.2694], ["O", "9b", 0.0341, 0.2103, 0.0486], ["O", "9b", 0.0421, 0.8291, 0.2441], ["O", "9b", 0.0787, 0.8602, 0.5539], ["O", "9b", 0.1491, 0.6715, 0.6147], ["O", "9b", 0.1522, 0.4447, 0.4281], ["O", "9b", 0.1689, 0.7233, 0.3194], ["O", "9b", 0.1857, 0.4518, 0.8153], ["O", "9b", 0.2016, 0.4422, 0.1217]], "relaxed_in": "r²SCAN", "starting_structure": "a calculated one from the Materials Project"}, "ground_state": {"method": "r²SCAN", "program": "dft", "energy_above_hull_meV_per_atom": 22, "magnetic_order": "none"}, "notes_on_the_results": {"notes": ["A strain of about 1% moves atoms by up to 0.16 Å, too far for the stresses to be taken as linear in it, so there are no reliable elastic constants. The crystal is very soft along that motion, or unstable. Atoms of the site O6, counting that element's sites in the structure's order, move furthest, one of them roughly along [2−2−1], under the strain ε₃ = +1%, ε₄ = −0.8%, ε₅ = −1.3% (x along a and y in the plane of a and b).", "A linear fit to the stresses all the same gives, in GPa, C₁₁ = 62.2, C₁₂ = −1.5, C₁₃ = 7.6, C₃₃ = 18.7, C₄₄ = 31.1, C₁₄ = −7.2, C₁₅ = −0.8 (atoms relaxed under strains of about 1%, x along a and y in the plane of a and b). Hill's mean of those gives a bulk modulus of 17.0 GPa and a shear modulus of 23.9 GPa. These numbers may be far off, and don't count as results.", "The remaining notes are on the crystal's structure and ground state.", "The crystal lies 22 meV per atom above another structure of this formula, one from our own calculations in space group P-3."]}, "run_times": {"this_property": ["r²SCAN relaxation in a fixed cell for the elastic constants, 4 runs (33 atoms, 50 k-points): from 1.9 min to 2.3 min (both of those: 7 steps) on 16 vCPUs (Intel Xeon), summing to 8.2 min."]}}